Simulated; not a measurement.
{"formula": "YNi2Si", "space_group": "Pnma", "property": "relaxed structure and formation energy", "method": {"name": "r²SCAN", "program": "dft", "known_error": "On alloys and other crystals with few anions or none in our tests, it missed measured formation enthalpies by 0.05 eV per atom and volumes by 1.5% on average. Its competing phases and elements may have used one too. Put on one zero, their energies agreed within 0.13 meV per atom in nine of ten, but about one magnetic run in fifty ended in another state."}, "notes": ["A learned potential took the relaxation's first steps, and DFT finished it. No distortion of lower symmetry was looked for, except any that an order of spins or orbitals brings, so the crystal may be unstable against one.", "The hull is built from a list of measured and predicted phases of these elements, in the same method. Most of those were relaxed by a learned potential and then loosely by DFT, which in a few left the potential's cell as it was.", "In our tests the cohesive energies of 22 transition metals missed by 0.4 eV per atom on average, and a compound carries its elements' errors in proportion.", "The states at the Fermi level are averaged over about 0.1 eV.", "The formation energy is relative to hcp Y (ferromagnetic in r²SCAN, unlike the real metal; the moments lower it by about 40 meV per atom), ferromagnetic fcc Ni and diamond Si."], "caution": "Some of these results are doubtful; see the notes after them.", "structure": {"cell": {"a": 7.042, "b": 6.312, "c": 5.413}, "sites": [["Y", "4c", 0.0319, 0.25, 0.1514], ["Ni", "8d", 0.1687, 0.058, 0.5894], ["Si", "4c", 0.3747, 0.25, 0.8484]], "relaxed_in": "r²SCAN", "before_relaxation": {"source": "a calculated one from the Materials Cloud three-dimensional crystals database, as copied in the data set Massive Atomic Diversity", "space_group": "Pnma", "cell": {"a": 6.98, "b": 6.306, "c": 5.364}, "sites": [["Y", "4c", 0.0311, 0.25, 0.1498], ["Ni", "8d", 0.1703, 0.0574, 0.5892], ["Si", "4c", 0.376, 0.25, 0.8491]]}}, "values": {"formation_energy_eV_per_atom": -0.712, "energy_above_hull_meV_per_atom": 1, "cohesive_energy_eV_per_atom": 5.24, "band_gap_eV": 0.0, "states_at_fermi_level_per_eV_per_atom": 0.46, "unenhanced_sommerfeld_coefficient_mJ_per_K2_per_mol_of_atoms": 1.08, "density_g_per_cm3": 6.47, "volume_Å3_per_atom": 15.04, "magnetic_order": "none", "dimensions_of_bonding": 3, "is_polar": false, "nearest_neighbours_Å": {"Ni–Si": 2.35, "Y–Ni": 2.78}, "neighbours": {"Y": "10 Ni at 2.78 to 3.41 Å, 3 Si (2 at 2.92 and 1 at 2.93 Å) and 4 Y (2 at 3.58 and 2 at 3.68 Å) [2 more Si at 3.40 Å]", "Ni": "3 Si (1 at 2.35, 1 at 2.36 and 1 at 2.42 Å), 4 Ni (1 at 2.42, 1 at 2.67 and 2 at 3.03 Å) and 4 Y at 2.78 to 3.12 Å", "Si": "6 Ni (2 at 2.35, 2 at 2.36 and 2 at 2.42 Å) and 3 Y (2 at 2.92 and 1 at 2.93 Å) [2 more Y at 3.40 Å]"}, "shortest_distances_of_other_pairs_Å": {"Si–Si": 3.68}, "lowest_mixture_of_other_formulas": [{"formula": "YNi4Si", "space_group": "Cmmm", "share_of_atoms": 0.5, "formation_energy_eV_per_atom": -0.588, "structure_is_from": "the Materials Project"}, {"formula": "YNiSi", "space_group": "I4_1md", "share_of_atoms": 0.5, "formation_energy_eV_per_atom": -0.839, "structure_is_by_analogy": true}], "energy_above_that_mixture_meV_per_atom": 1}, "notes_on_the_results": {"notes": ["Learned potentials relaxed some other structures of this formula and put them higher, and DFT didn't calculate them, so one may still be lower. The nearest is in space group R-3m, and is estimated to lie about 20 meV per atom higher.", "The relaxed crystal is itself among the listed phases, one built by analogy with a form of YPd₂Si.", "No lower state came from starting with parallel spins."]}, "run_times": {"relaxation_and_ground_state": ["r²SCAN single point, 2 runs (16 atoms): 17 s (48 k-points, spin-polarised) and 24 s (150 k-points, light settings) on 4 vCPUs (AMD EPYC).", "r²SCAN single point, 3 runs (16 atoms): from 14 s to 16 s (both of those: 150 k-points, spin-polarised, light settings) on 16 vCPUs (AMD EPYC), summing to 44 s.", "r²SCAN relaxation (16 atoms, 160 k-points, 5 steps): 11 s on 16 vCPUs (AMD EPYC).", "r²SCAN single point with band energies (16 atoms, 200 k-points, bands at 180 k-points): 16 s on 16 vCPUs (AMD EPYC).", "Together these used 22 vCPU-minutes."]}}